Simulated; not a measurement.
{"formula": "Pd2Au3", "space_group": "Cmcm", "property": "electric field gradients and quadrupole couplings", "method": {"name": "r²SCAN", "program": "our DFT code", "known_error": "These runs use's own PAW data, which differ from the ground state's."}, "notes": ["The gradients are for atoms at rest. Vzz is the tensor's principal value of largest size. A coupling is the size of eQVzz/h, for the isotope's tabulated quadrupole moment Q (Stone, IAEA, INDC(NDS)-0833, 2021). A site's number counts its element's sites in the structure's order.", "Spin–orbit coupling is left out, which can move the gradients at and beside Au. In our tests it moved some heavy elements' by next to nothing, and Bi's in Bi₂Se₃ by over half."], "caution": "Some of these results are doubtful; see the notes after them.", "structure": {"cell": {"a": 14.238, "b": 4.873, "c": 4.753}, "sites": [["Pd", "8g", 0.0997, 0.1763, 0.25], ["Au", "4c", 0, 0.6796, 0.25], ["Au", "8g", 0.1984, 0.6794, 0.25]], "relaxed_in": "r²SCAN", "starting_structure": "a calculated one, made by putting other elements into a structure from the Materials Project or the Crystallography Open Database and relaxing it with the learned potential PET-OMat"}, "values": {"sites": {"Pd": {"Vzz_1e21_V_per_m2": 0.6, "asymmetry": 0.57, "isotope": "105Pd", "quadrupole_coupling_size_MHz": 9.58, "highest_NQR_line_MHz": 2.72}, "Au1": {"Vzz_1e21_V_per_m2": -1.97, "asymmetry": 0.69, "Vzz_axis": "along a (towards a neighbouring Au)", "isotope": "197Au", "quadrupole_coupling_size_MHz": 26.0, "highest_NQR_line_MHz": 14.0}, "Au2": {"Vzz_1e21_V_per_m2": 1.83, "asymmetry": 0.9, "Vzz_axis": "along c", "isotope": "197Au", "quadrupole_coupling_size_MHz": 24.2, "highest_NQR_line_MHz": 13.6}}}, "ground_state": {"method": "r²SCAN", "program": "our DFT code", "energy_above_hull_meV_per_atom": 12, "magnetic_order": "none"}, "notes_on_the_results": {"notes": ["At Au2, a coarser mesh of k-points changes the gradient by 6%.", "By Löwdin's projections in our DFT code, Au1's d orbitals hold 9.75 electrons, and dxy + dx²−y² − (dxz + dyz)/2 − dz² is +0.02, with z along the axis of Vzz; Au2's d orbitals hold 9.76 electrons, and dxy + dx²−y² − (dxz + dyz)/2 − dz² is −0.01, with z along the axis of Vzz. These counts move charge from anions to cations, so they compare only between sites with like neighbours, and to about 0.03 electron. A positive imbalance makes Vzz more positive, but uneven p orbitals, which aren't counted, often outweigh it.", "The gradient at Pd is what is left of large parts that cancel. In our repeats of gradients over 0.3 × 10²¹ V/m² that passed our other checks, our DFT code's and VASP's sizes differed by over a quarter at 3 of 36 sites of Pd.", "The gradient at Au1 and Au2 is less sure than the known error says. Those of linear gold(I) were 11 to 38% too small, and those of square-planar gold(III) up to 1.9 mm/s off, most of all where the measured one is near zero.", "At Pd, a coarser mesh of k-points may change the gradient by up to a quarter, or by 0.04 × 10²¹ V/m² where it is small.", "Where the asymmetry is near 1, Vzz's sign and axis say little."]}, "run_times": {"this_property": ["Our DFT code, r²SCAN single point with electric field gradients (10 atoms, 2,304 k-points): 31 s on 16 vCPUs (Intel Xeon).", "Our DFT code, r²SCAN single point with electric field gradients on a coarser k-mesh as a check (10 atoms, 1,200 k-points): 91 s on 4 vCPUs (Intel Xeon).", "Our DFT code, r²SCAN single point (10 atoms, 540 k-points): 50 s on 4 vCPUs (AMD EPYC).", "Together these used 18 vCPU-minutes."]}}